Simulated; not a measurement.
{"formula": "Na4Br3Cl", "space_group": "Pm-3m", "property": "refractive index and optical absorption", "method": {"name": "r²SCAN+rVV10 by independent particles, moved to HSE06's gap, without excitons, local fields, phonons or spin–orbit coupling", "program": "dft", "known_error": "In our tests on 54 crystals with direct gaps over 1.2 eV, it missed the refractive index measured below the gap by 3% on average, while Abbe numbers were about a quarter too high, and absorption near the edge was often only half the measured."}, "notes": ["The onsets rest on HSE06's gap, which is too narrow in such halides, and leave out excitons, which lower a real edge and so take back part of that error. In our tests on five, that gap lay from 1.5 eV under the measured edge of absorption to 0.3 above it.", "The remaining notes are on the crystal's structure and ground state.", "The gap of a halide in r²SCAN+rVV10 is typically 25 to 35% too narrow, by our tests."], "caution": "Some of these results are doubtful; see the notes after them.", "structure": {"cell": {"a": 5.823}, "sites": [["Na", "1a", 0, 0, 0], ["Na", "3c", 0, 0.5, 0.5], ["Br", "3d", 0.5, 0, 0], ["Cl", "1b", 0.5, 0.5, 0.5]], "relaxed_in": "r²SCAN+rVV10", "starting_structure": "a calculated one from the Alexandria database"}, "values": {"refractive_index_at_long_wavelengths": 1.67, "electronic_permittivity": 2.77, "refractive_index_at_589_nm": 1.69, "abbe_number": 39, "onset_of_direct_absorption_at_1_per_μm_eV": 5.73, "onset_above_band_gap_eV": 0.01, "onset_of_direct_absorption_at_10_per_μm_eV": 6.45, "direct_absorption_at_589_nm_per_μm": 0, "efficiency_of_an_ideal_solar_cell_0.5_μm_thick_by_direct_absorption_percent": 0.0}, "ground_state": {"method": "r²SCAN+rVV10", "program": "dft", "energy_above_hull_meV_per_atom": 9, "magnetic_order": "none"}, "notes_on_the_results": {"notes": ["Every transition is moved up by 0.53 eV, which makes the least direct gap 5.73 eV, as in HSE06. That is also its band gap.", "The transition across r²SCAN+rVV10's least direct gap, at Γ, is allowed: its Kane energy 2|p|²/m is 10.21 eV, as a mean over polarisations. That is summed over the 3 transitions within about 0.03 eV of the lowest.", "Up to 13 eV, the mean ε₂, smoothed by 0.1 eV, has peaks of 6.2 at 9.0 eV and 5.1 at 11.1 eV.", "Spin–orbit coupling, which is left out, narrows the least direct gap by 0.17 eV, and may move the onsets by as much."]}, "run_times": {"this_property": ["HSE06 single point (8 atoms, 32 k-points): 5 s on 16 vCPUs (Intel Xeon).", "r²SCAN+rVV10 single point with independent-particle optics (8 atoms, 5×5×5 k-mesh, 69 bands, k·p interpolation between the k-points): 21 s on 4 vCPUs (Intel Xeon).", "r²SCAN+rVV10 single point with independent-particle optics (8 atoms, 5×5×5 k-mesh, 1 k-point for the optics, 21 empty bands): 15 s on 4 vCPUs (Intel Xeon).", "Together these used 3.7 vCPU-minutes."]}}